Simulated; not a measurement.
{"formula": "Rb3Cd2NiF9", "space_group": "P-3m1", "property": "Bader charges", "method": {"name": "r²SCAN+U (U = 2.4 eV on Ni), with Bader's analysis of the density", "program": "our DFT code", "known_error": "In our tests on over 100 crystals, our DFT code's and VASP's mean charges of an element differed by 0.01 e in the median, and by about 0.3 e at most, in perchlorates, where our DFT code's match a calculation with all the electrons."}, "notes": ["A Bader charge is not an oxidation state: in a salt it's usually smaller, and in an alloy it also counts how the atoms share the space.", "Our own script averages the atoms' charges, and gives any maximum of the density on a bond between two like atoms of a non-metal or metalloid to those atoms.", "The remaining notes are on the crystal's structure and ground state.", "In our tests on five chlorides and bromides, the gap in r²SCAN with a U was up to 1.5 eV too narrow. We have tested no fluoride, whose gap may be several eV too narrow.", "r²SCAN+U can choose the wrong magnetic order, or give one to a crystal that really has none."], "values": {"mean_charges_e": {"Rb": 0.91, "Cd": 1.49, "Ni": 1.5, "F": -0.8}, "mean_basin_volumes_Å3": {"Rb": 23.9, "Cd": 13.6, "Ni": 8.7, "F": 14.4}}, "structure": {"cell": {"a": 6.066, "c": 7.448}, "sites": [["Rb", "1a", 0, 0, 0], ["Rb", "2d", "1/3", "2/3", 0.333], ["Cd", "2d", "1/3", "2/3", 0.8203], ["Ni", "1b", 0, 0, 0.5], ["F", "3e", 0.5, 0, 0], ["F", "6i", 0.1576, 0.8424, 0.655]], "relaxed_in": "r²SCAN+U (U = 2.4 eV on Ni)", "starting_structure": "a calculated one from the Alexandria database"}, "ground_state": {"method": "r²SCAN+U", "program": "our DFT code", "energy_above_hull_meV_per_atom": 0, "magnetic_order": "antiferromagnetic"}, "run_times": {"this_property": ["Our DFT code, r²SCAN+U single point with Bader charges (30 atoms, 72 k-points, spin-polarised): 63 s on 16 vCPUs (Intel Xeon)."]}}